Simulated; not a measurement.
{"formula": "CuGaS2", "space_group": "I-42d", "property": "point defect", "of": {"defect": "interstitial Ga"}, "method": {"name": "HSE06 supercell at one k-point, with the atoms held where r²SCAN left them after a search in PBEsol, and corrected for its size", "program": "VASP 6.6.1, with our DFT code for the band gap and the permittivities, and pydefect 0.10.1 for the correction", "known_error": "This sort of defect wasn't checked systematically, but donors' levels deeper than 0.1 eV were 0.3 eV from measured ones on average, and anion vacancies' 0.5 eV."}, "notes": ["Charges from +3 to −3 were calculated, in a supercell of 48 atoms whose images lie 9.9 Å apart. There, at one mean-value k-point, away from Γ, VASP relaxed 15 defect structures with PBEsol, and then, with r²SCAN, the best at each charge that the defect held. A relaxation stops, often at its first step in the second functional, once it is predicted to gain under 4 meV more in the first or 8 meV in the second, and that gain is counted. One that runs out of steps may have up to 50 meV left. The size correction (after Kumagai and Oba) uses a static permittivity of 9.5 to 10.2 by axis.", "Each charge's spin was chosen in PBEsol, at a k-point that splits degenerate levels, so a higher one may be the true one. Only its likeliest places were calculated, so a lower one may have been missed. Only the nearest neighbours are listed, so longer bonds may be left out.", "The remaining notes are on the crystal's structure and ground state.", "r²SCAN puts Cu's and Ag's filled d levels too high, so such a compound's gap is typically 0.6 to 1.1 eV too narrow, and can close."], "caution": "Some of these results are doubtful; see the notes after them.", "values": {"host_band_gap_eV": 2.15, "stable_charges": [2, 1, -1], "transition_levels": [{"charges": "+2/+1", "above_valence_band_eV": 0.19, "below_conduction_band_eV": 1.95}, {"charges": "+1/-1", "above_valence_band_eV": 1.73, "below_conduction_band_eV": 0.41}]}, "structure": {"cell": {"a": 5.319, "c": 10.511}, "sites": [["Cu", "4a", 0, 0, 0], ["Ga", "4b", 0, 0, 0.5], ["S", "8d", 0.25, 0.25, 0.125]], "relaxed_in": "r²SCAN", "starting_structure": "a measured one from the Crystallography Open Database"}, "ground_state": {"method": "r²SCAN", "program": "our DFT code", "energy_above_hull_meV_per_atom": 0, "magnetic_order": "none"}, "notes_on_the_results": {"notes": ["VASP then ran HSE06 on seven of the defect's structures and on the perfect cell, with the atoms held. Those are the states that were stable in r²SCAN or might become so, and the hybrid hasn't tested any other charge. The valence-band top is the perfect cell's highest level, moved by r²SCAN's step from its k-point to the true top, and the gap of 2.1 eV is HSE06's by our DFT code.", "As the Fermi level rises through the gap, the defect's charge goes from +2 to +1, then −1. (+2/+1) lies 0.19 eV above the valence-band top and 1.95 eV below the conduction-band bottom. (+1/−1) lies 1.73 eV above the valence-band top and 0.41 eV below the conduction-band bottom. It takes more than one electron at once (negative U), and there the charge 0 lies 0.39 eV higher by a hydrogen-like estimate.", "Counting from the valence-band top, the study from r²SCAN's energies, in the same gap, has (+2/+1) at 0.33 eV; (+1/−1) at 1.66 eV.", "At a charge of +2, with one unpaired electron and 33% of the atoms' spin on one Ga, it has 3 S at 2.30 to 2.69 Å and 2 Cu at 2.39 Å, and one Cu atom has moved 1.0 Å away from it. At a charge of +1, it has 1 S at 2.33 Å, 2 Cu at 2.47 Å and 2 Ga at 2.73 Å, and 2 Cu atoms have moved 0.6 to 0.8 Å away from it. At a charge of −1, it has 2 S at 2.35 to 2.41 Å, 2 Ga at 2.59 Å and 2 Cu at 2.65 to 2.74 Å, and one Ga atom has moved 1.5 Å away from it.", "That near the valence-band top, and at so high a charge, (+2/+1) may not lie in the gap at all, given the error of the correction for the cell's size."]}, "run_times": {"this_property": ["Our DFT code, r²SCAN single point (8 atoms, 75 k-points): 6 s on 4 vCPUs (AMD EPYC).", "Our DFT code, HSE06 single point (8 atoms, 5×5×5 k-mesh): 29 s on 16 vCPUs (AMD EPYC).", "Our DFT code, r²SCAN single point with band energies (8 atoms, 147 k-points, bands at 4 k-points): 5 s on 4 vCPUs (AMD EPYC).", "Our DFT code, r²SCAN DFPT Γ-point phonons, permittivity and Born charges with their ground state (8 atoms, 147 k-points, 147-point k-mesh for the density and further k-points of its own for the field's response): 31 s on 16 vCPUs (AMD EPYC).", "pydefect, finite-size charge corrections, 27 runs: 2 to 4 s each on 4 vCPUs, summing to 61 s.", "Its runs, timed or not, include those on the perfect crystal, and the semilocal search for the defect's structures."]}}